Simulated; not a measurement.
{"formula": "Sr3Cu2O4I2", "space_group": "I4/mmm", "property": "relaxed structure and formation energy", "method": {"name": "r²SCAN+U+rVV10 (U = 3 eV on Cu)", "program": "dft", "known_error": "On oxides, oxysalts and halides of mono- and divalent Cu in our tests, each left out of the fit of its elements' energies, it missed measured formation enthalpies by 0.02 eV per atom on average. Its competing phases and elements may have used any of our builds. Put on one zero, their energies agreed within 0.13 meV per atom in nine of ten, but about one magnetic run in fifty ended in another state."}, "notes": ["A learned potential took the relaxation's first steps, and DFT finished it. No distortion of lower symmetry was looked for, except any that an order of spins or orbitals brings, so the crystal may be unstable against one.", "The values with spin–orbit coupling rest on a further run, with no atom moved and the spins started along c. All the others leave it out.", "The hull is built from a list of measured and predicted phases of these elements, in the same method. Most of those were relaxed by a learned potential and then loosely by DFT, which in a few left the potential's cell as it was.", "The energies of the metals with a U, and of O₂, F₂ and Cl₂, each have a shift that is fitted to measured formation enthalpies.", "A label such as Sr1 counts that element's sites, in the structure's order.", "Our list of phases has no other structure of this formula, so none was compared.", "Its gap is called direct or indirect in the zone of the magnetic cell, which is twice as large as the crystal's primitive cell and folds its bands.", "In our tests on ten oxides and oxychlorides of divalent Cu, the gap in r²SCAN with a U missed measured ones by 0.4 eV on average, and was from 1.0 too narrow to 0.4 too wide.", "With spin–orbit coupling a gap in r²SCAN+U+rVV10 is usually too narrow, so it needn't be nearer the real one than the gap without.", "r²SCAN+U+rVV10 can choose the wrong magnetic order, or give one to a crystal that really has none."], "caution": "Some of these results are doubtful; see the notes after them.", "structure": {"cell": {"a": 3.98, "c": 26.714}, "sites": [["Sr", "2a", 0, 0, 0], ["Sr", "4e", 0, 0, 0.1248], ["Cu", "4e", 0, 0, 0.4359], ["O", "8g", 0, 0.5, 0.0638], ["I", "4e", 0, 0, 0.3096]], "relaxed_in": "r²SCAN+U+rVV10 (U = 3 eV on Cu)", "before_relaxation": {"source": "a calculated one, made by putting other elements into a structure from the Materials Project or the Crystallography Open Database and relaxing it with the learned potential PET-OMat", "space_group": "I4/mmm", "cell": {"a": 4.018, "c": 27.754}, "sites": [["Sr", "2a", 0, 0, 0], ["Sr", "4e", 0, 0, 0.1226], ["Cu", "4e", 0, 0, 0.4374], ["O", "8g", 0, 0.5, 0.0628], ["I", "4e", 0, 0, 0.3129]]}}, "values": {"formation_energy_eV_per_atom": -2.012, "energy_above_hull_meV_per_atom": 1, "band_gap_eV": 0.8, "gap_is_direct": false, "least_direct_gap_eV": 0.87, "density_g_per_cm3": 5.55, "volume_Å3_per_atom": 19.23, "magnetic_order": "antiferromagnetic", "kind_of_order_is_decided_in_this_method": true, "net_moment_μB_per_formula_unit": 0.0, "formation_energy_with_spin_orbit_eV_per_atom": -2.007, "band_gap_with_spin_orbit_eV": 0.5, "dimensions_of_bonding": 2, "is_polar": false, "nearest_neighbours_Å": {"Cu–O": 1.99, "Sr–O": 2.57, "Sr–I": 3.32}, "neighbours": {"Sr1": "8 O at 2.62 Å [SrO₈ cube]", "Sr2": "4 O at 2.57 Å, 4 Cu at 3.25 Å and 4 I at 3.32 Å [SrO₄I₄ square antiprism]", "Cu": "4 O at 1.99 Å, 8 Sr (4 at 3.25 and 4 at 3.29 Å) and 1 I at 3.37 Å", "O": "2 Cu at 1.99 Å (179° apart) and 4 Sr (2 at 2.57 and 2 at 2.62 Å)", "I": "4 Sr at 3.32 Å and 1 Cu at 3.37 Å"}, "shortest_distances_of_other_pairs_Å": {"Sr–Sr": 3.33, "Cu–Cu": 3.43}, "lowest_mixture_of_other_formulas": [{"formula": "Sr2CuO2I2", "space_group": "I4/mmm", "share_of_atoms": 0.636, "formation_energy_eV_per_atom": -2.022, "structure_is_from": "the Materials Project"}, {"formula": "Sr2CuO3", "space_group": "Immm", "share_of_atoms": 0.273, "formation_energy_eV_per_atom": -2.392, "structure_is_from": "the Materials Project"}, {"formula": "CuO", "space_group": "C2/c", "share_of_atoms": 0.091, "formation_energy_eV_per_atom": -0.818, "structure_is_from": "the Materials Project"}], "energy_above_that_mixture_meV_per_atom": 1}, "notes_on_the_results": {"notes": ["Through its 8 O, Sr1 shares faces with 2 Sr, edges with 4 Sr and 8 Cu, and corners with 8 Sr. Through its 4 O and 4 I, Sr2 shares faces with 5 Sr and 4 Cu, and corners with 8 Sr. Through its 4 O and 1 I, Cu shares faces with 4 Sr, edges with 4 Sr, and corners with 4 Cu (Cu–O–Cu 179°).", "The strongest bonds, judged by their lengths, form layers, and the shortest contact between those is I–I at 4.25 Å.", "The formation energy is relative to fcc Sr (ferromagnetic in r²SCAN+rVV10, unlike the real metal; the moments lower that metal by about 8 meV per Sr atom), Cu's fitted energy, O₂'s fitted energy and solid I₂.", "Occupations of the d shells' natural orbitals, out of 1 for each spin, with U = 3 eV on Cu: Cu, majority 1.00 × 3, 0.98, 0.97 and minority 1.00 × 3, 0.97, 0.45.", "The electrons with a U may settle in several states, and this is the lowest that a search found in this cell."]}, "run_times": {"relaxation_and_ground_state": ["r²SCAN+U+rVV10 single point, 12 runs: from 5 s (11 atoms, 100 k-points, light settings) to 33 s (11 atoms, 100 k-points, spin-polarised, light settings) on 4 vCPUs, summing to 3.7 min.", "r²SCAN+U+rVV10 single point, 6 runs (22 atoms, spin-polarised, light settings): from 10 s (50 k-points) to 68 s (100 k-points) on 16 vCPUs, summing to 2.2 min.", "r²SCAN+U+rVV10 search for the lowest filling of the orbitals, 3 runs (spin-polarised, light settings): from 15 s to 2.1 min (both of those: 11 atoms, 25 k-points) on 4 vCPUs, summing to 3.4 min.", "r²SCAN+U+rVV10 relaxation, 4 runs (spin-polarised): from 20 s (11 atoms, 200 k-points, 7 steps) to 40 s (22 atoms, 100 k-points, 4 steps) on 16 vCPUs (Intel Xeon), summing to 1.9 min.", "r²SCAN+U+rVV10 single point with band energies, 7 runs (22 atoms, spin-polarised): from 23 s (30 k-points, bands at 12 k-points) to 58 s (100 k-points, bands at 74 k-points) on 16 vCPUs (Intel Xeon), summing to 5.0 min.", "r²SCAN+U+rVV10+SOC single point with band energies, 2 runs (22 atoms, 30 k-points): 64 s (bands at 12 k-points) and 81 s (with a search for the band edges over many further k-points) on 16 vCPUs (Intel Xeon).", "Together these used 3.6 vCPU-hours."]}}